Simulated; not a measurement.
{"material": "amorphous SiO₂/largely crystalline HfO₂ with an oxide layer of Sr", "family": "dipole layers between amorphous silica and largely crystalline hafnia", "design": {"dopant": "Sr", "codopant": null, "share": 50}, "added_cations_1e14_per_cm2": {"Sr": 7.26}, "method": "Learned potentials made this structure. NEP89 quenched the two films, and PET-MAD relaxed them, and then, with every mass set to 25 u, melted the middle of the stack at 5000 K, held it at 3200 K for 4.5 ps, cooled it to 1400 K in 9 ps and then to 100 K, and relaxed it. r²SCAN at 500 eV (PAW, Γ point, dipole correction) then relaxed it for up to 12 steps, towards 0.12 eV/Å. Atoms tagged 0 stayed where the potentials put them, and those tagged 2 moved as one body. The undoped stacks' and crystalline oxides' values were calculated beforehand in the DFT code, with the same PAW files. A threshold shift is the vacuum step of a blank, which is the same stack with a layer of HfO₂, less this stack's.", "check_against_measurements": "This method missed its check: for six elements, differences between mean shifts were 0.32 V off, where 0.25 was allowed and predicting no change gives 0.44. That supports a large change's direction, and not its size. The other quantities are unchecked. Measured with Sr alone, in other stacks: the most negative of five caps of unknown dose (Kirsch et al., Applied Physics Letters, 2008), whose shifts were 0.25 to 0.6 V in size (Sivasubramani et al., VLSI Symposium 2007).", "limits": "There is no silicon channel, gate metal or fixed charge, and the layer was put at the interface by hand. The potentials have no explicit long-range electrostatics. PET-MAD's energies favour large dipoles more than r²SCAN's do, so it probably exaggerates differences between layers. The slab's free faces can set its gap. The melt's height is fixed by an assumed volume for each oxide, which the added thickness mostly repeats.", "note": "This is one small glass. Its step scatters from glass to glass by 0.6 to 1.2 V, depending on the layer, so only the mean of many is a prediction. A state's shares are as the DFT code divides it among the atoms, and another division would give other shares.", "zero_of_the_shifts": "The blank only adds HfO₂ to HfO₂, which should shift nothing, yet its vacuum step lies 0.26 ± 0.05 V from that of the stack with no layer, for an unknown cause. So the zero of these shifts is unsure by about that much, and those from the blank were mostly more negative than the measured ones.", "threshold_shift_of_all_cells_V": {"mean": -1.185, "standard_error": 0.085, "cells": 127, "mean_from_the_stack_with_no_layer": -0.909}, "r2SCAN": {"vacuum_step_hafnia_less_silica_eV": -0.434, "slab_gap_eV": 3.678, "highest_filled_state_shares": {"O": 0.95, "Si": 0.0, "Hf": 0.03, "Sr": 0.02}, "lowest_empty_state_shares": {"O": 0.59, "Si": 0.1, "Hf": 0.07, "Sr": 0.25}, "threshold_shift_V": -1.192, "largest_force_left_eV_per_angstrom": 0.844, "dopants": {"Sr": {"effective_coordination_number": 4.98, "oxygen_bond_angstrom": 2.488, "share_of_its_oxygens_on_Si": 0.41, "share_of_its_oxygens_on_Hf": 0.67}}, "Si_O_Si_bridges": 43, "oxygens_on_one_Si": 10, "O_O_bonds": 0}, "structure_from_the_learned_potentials": {"cell_angstrom": [10.5, 10.5, 29.0], "elements": "O O O Si O Si Si Si O O O O O O Si O Si Si O O O O O O Si O Si O O Si Si Si O Si O O O Si Si O O O O O O O O Si O O O Si O Si O O O O O O Si O Si O Si O Si O Si O Si O O O O O O O Hf O O O O O O Hf Hf Hf O Hf O Hf O O Hf O O O O O O O O O O Hf O O Hf O O O O Hf O Hf Hf O O O O Hf O Hf O O Hf O O O Hf Hf O O Hf Hf Hf Hf O Hf Hf O O Hf O Sr O O O Sr Sr Sr O Sr O Sr O O Sr Sr", "tags": "1010001111111110011110001100010101011111001110111010111000000010011100001121121121221222111112221212112112221122111122222121122111112122222122211111111111111111", "positions_angstrom": [[6.761, 7.249, 11.237], [4.009, 0.845, 5.676], [3.357, 2.325, 12.654], [4.506, 9.771, 5.791], [3.148, 3.468, 6.144], [2.521, 4.906, 6.74], [3.374, 5.203, 9.734], [8.667, 5.054, 9.581], [6.656, 0.358, 12.235], [9.067, 6.621, 9.722], [0.043, 4.233, 16.279], [0.872, 2.642, 11.673], [2.08, 5.909, 10.424], [10.214, 7.274, 14.898], [5.581, 0.134, 11.074], [4.399, 2.02, 8.036], [7.486, 9.611, 5.983], [3.991, 2.16, 9.628], [4.246, 9.93, 11.62], [2.7, 1.364, 10.192], [8.705, 8.265, 12.882], [7.993, 0.663, 5.842], [10.472, 0.589, 6.226], [8.596, 8.468, 5.568], [7.414, 7.184, 12.715], [0.596, 8.071, 10.206], [9.773, 7.464, 6.124], [3.448, 8.718, 5.08], [9.188, 4.302, 8.254], [2.216, 1.686, 11.762], [3.411, 1.947, 6.739], [9.716, 6.972, 13.423], [0.634, 7.739, 5.235], [9.778, 2.668, 11.427], [2.069, 1.305, 7.397], [3.43, 9.55, 14.111], [0.424, 6.586, 12.408], [9.39, 0.419, 9.195], [1.429, 7.167, 11.26], [7.018, 5.155, 9.685], [2.666, 6.396, 6.032], [0.243, 10.16, 8.622], [8.809, 9.378, 9.591], [3.663, 3.669, 10.092], [9.216, 4.041, 10.721], [9.349, 5.873, 6.052], [5.951, 9.824, 9.713], [2.991, 9.566, 12.581], [2.476, 8.107, 12.032], [8.902, 1.745, 8.12], [5.306, 1.676, 10.478], [9.834, 4.478, 6.765], [4.633, 5.928, 10.446], [1.219, 3.215, 16.711], [9.485, 1.266, 10.555], [1.863, 9.152, 6.92], [10.144, 7.732, 7.701], [6.03, 9.548, 5.21], [9.42, 3.087, 5.96], [0.948, 4.583, 6.914], [9.185, 1.55, 6.52], [3.348, 5.159, 8.098], [6.067, 6.474, 9.993], [7.209, 9.273, 7.546], [2.166, 7.961, 5.806], [1.779, 0.181, 12.331], [9.778, 8.041, 9.269], [8.446, 5.929, 13.075], [1.078, 0.036, 7.282], [4.611, 9.432, 7.389], [5.838, 8.989, 8.344], [5.655, 7.423, 8.732], [2.869, 4.594, 19.68], [2.858, 7.646, 19.451], [1.647, 4.335, 23.868], [6.399, 3.611, 14.589], [0.442, 7.859, 20.32], [4.086, 0.826, 23.917], [1.55, 9.431, 19.599], [8.282, 4.306, 19.938], [1.682, 2.589, 21.911], [5.732, 7.336, 16.475], [1.646, 0.835, 23.864], [6.899, 7.83, 23.868], [0.91, 0.842, 20.199], [5.524, 4.33, 22.394], [0.276, 4.332, 22.392], [8.192, 6.078, 23.492], [4.97, 1.196, 16.345], [4.493, 4.109, 18.54], [3.229, 10.005, 18.516], [1.568, 6.164, 19.796], [3.168, 7.926, 16.715], [4.089, 4.328, 23.918], [5.524, 0.828, 22.395], [9.337, 0.831, 23.92], [5.38, 4.273, 16.722], [1.684, 9.58, 21.91], [5.182, 6.05, 18.674], [9.34, 4.33, 23.918], [0.493, 9.493, 17.914], [7.749, 0.864, 15.599], [9.655, 2.583, 22.102], [3.434, 2.238, 18.951], [0.434, 6.052, 18.151], [8.19, 9.578, 23.493], [9.66, 9.583, 22.104], [4.407, 2.578, 22.104], [7.069, 9.513, 19.844], [8.269, 2.941, 17.614], [6.934, 6.081, 21.909], [9.658, 6.081, 22.099], [0.393, 4.331, 20.248], [6.722, 2.486, 16.261], [5.734, 7.91, 20.284], [7.274, 2.569, 19.809], [8.189, 2.58, 23.495], [4.409, 9.577, 22.102], [6.935, 9.575, 21.911], [6.899, 4.332, 23.865], [1.648, 7.829, 23.861], [4.748, 0.784, 18.4], [1.685, 6.077, 21.906], [9.546, 4.478, 18.264], [8.081, 5.781, 17.903], [4.409, 6.078, 22.102], [0.273, 0.834, 22.394], [5.687, 0.778, 20.262], [5.94, 2.486, 18.306], [5.747, 4.166, 20.228], [4.486, 7.905, 18.139], [1.735, 2.742, 19.859], [9.34, 7.828, 23.914], [2.628, 4.012, 16.91], [0.276, 7.829, 22.39], [5.527, 7.828, 22.395], [2.94, 6.077, 23.49], [2.939, 2.58, 23.493], [4.089, 7.827, 23.918], [7.001, 6.125, 19.655], [2.94, 9.577, 23.492], [6.932, 2.579, 21.912], [6.896, 0.829, 23.865], [5.662, 5.727, 15.303], [8.873, 2.486, 12.714], [9.375, 7.697, 17.339], [6.319, 7.266, 13.859], [5.897, 9.552, 18.119], [0.573, 2.759, 18.196], [6.569, 3.059, 12.266], [5.656, 9.419, 15.152], [3.692, 2.991, 14.878], [1.427, 1.852, 15.881], [1.87, 6.163, 15.764], [3.932, 5.486, 14.628], [8.757, 0.253, 13.36], [8.189, 0.736, 19.494], [8.13, 7.908, 19.429], [2.216, 10.038, 16.147], [9.581, 0.935, 17.493]]}, "structure_after_r2SCAN": {"cell_angstrom": [10.5, 10.5, 29.0], "elements": "O O O Si O Si Si Si O O O O O O Si O Si Si O O O O O O Si O Si O O Si Si Si O Si O O O Si Si O O O O O O O O Si O O O Si O Si O O O O O O Si O Si O Si O Si O Si O Si O O O O O O O Hf O O O O O O Hf Hf Hf O Hf O Hf O O Hf O O O O O O O O O O Hf O O Hf O O O O Hf O Hf Hf O O O O Hf O Hf O O Hf O O O Hf Hf O O Hf Hf Hf Hf O Hf Hf O O Hf O Sr O O O Sr Sr Sr O Sr O Sr O O Sr Sr", "tags": "1010001111111110011110001100010101011111001110111010111000000010011100001121121121221222111112221212112112221122111122222121122111112122222122211111111111111111", "positions_angstrom": [[6.615, 7.138, 11.279], [4.009, 0.845, 5.676], [3.241, 2.066, 12.394], [4.506, 9.771, 5.791], [3.148, 3.468, 6.144], [2.521, 4.906, 6.74], [3.291, 5.107, 9.726], [8.61, 4.995, 9.587], [6.635, 0.372, 12.209], [9.047, 6.559, 9.739], [-1.145, 3.307, 16.0], [0.789, 2.48, 11.459], [1.968, 5.781, 10.391], [10.0, 6.881, 14.846], [5.529, 0.09, 11.105], [4.399, 2.02, 8.036], [7.486, 9.611, 5.983], [3.931, 2.079, 9.607], [4.255, 9.814, 11.733], [2.642, 1.174, 9.988], [8.373, 8.028, 13.102], [7.993, 0.663, 5.842], [10.472, 0.589, 6.226], [8.596, 8.468, 5.568], [7.201, 6.84, 12.761], [0.587, 8.028, 10.141], [9.773, 7.464, 6.124], [3.448, 8.718, 5.08], [9.188, 4.302, 8.254], [2.082, 1.464, 11.524], [3.411, 1.947, 6.739], [9.52, 6.779, 13.326], [0.634, 7.739, 5.235], [9.676, 2.535, 11.401], [2.069, 1.305, 7.397], [3.049, 9.343, 14.077], [0.288, 6.63, 12.329], [9.351, 0.364, 9.173], [1.366, 7.079, 11.185], [6.967, 5.134, 9.62], [2.666, 6.396, 6.032], [0.243, 10.16, 8.622], [8.787, 9.312, 9.546], [3.493, 3.561, 10.054], [9.071, 3.915, 10.709], [9.349, 5.873, 6.052], [5.906, 9.799, 9.729], [2.877, 9.413, 12.494], [2.508, 7.935, 11.897], [8.902, 1.745, 8.12], [5.218, 1.618, 10.492], [9.834, 4.478, 6.765], [4.562, 5.831, 10.398], [-0.003, 2.167, 16.169], [9.301, 1.164, 10.548], [1.863, 9.152, 6.92], [10.144, 7.732, 7.701], [6.03, 9.548, 5.21], [9.42, 3.087, 5.96], [0.948, 4.583, 6.914], [9.185, 1.55, 6.52], [3.348, 5.159, 8.098], [5.987, 6.416, 9.967], [7.209, 9.273, 7.546], [2.166, 7.961, 5.806], [1.658, -0.038, 12.083], [9.738, 7.977, 9.26], [8.375, 5.66, 12.848], [1.078, 0.036, 7.282], [4.611, 9.432, 7.389], [5.838, 8.989, 8.344], [5.655, 7.423, 8.732], [2.034, 3.84, 19.19], [2.107, 6.882, 19.311], [0.828, 3.55, 23.631], [6.046, 3.093, 14.64], [-0.353, 7.065, 20.069], [3.267, 0.041, 23.681], [0.828, 8.621, 19.385], [7.517, 3.621, 19.773], [0.864, 1.804, 21.674], [5.024, 6.703, 16.332], [0.827, 0.05, 23.628], [6.08, 7.045, 23.632], [0.118, 0.058, 19.898], [4.705, 3.544, 22.158], [-0.543, 3.547, 22.156], [7.373, 5.293, 23.256], [4.412, 0.534, 16.177], [3.841, 3.354, 18.465], [2.471, 9.194, 18.185], [0.783, 5.408, 19.546], [2.358, 6.916, 16.584], [3.27, 3.543, 23.682], [4.705, 0.042, 22.159], [8.518, 0.046, 23.684], [4.502, 3.497, 16.554], [0.866, 8.795, 21.674], [4.467, 5.293, 18.473], [8.521, 3.545, 23.681], [-0.248, 8.597, 17.74], [7.093, 0.189, 15.581], [8.836, 1.798, 21.866], [2.646, 1.503, 18.645], [-0.292, 5.213, 17.853], [7.371, 8.793, 23.257], [8.841, 8.798, 21.868], [3.588, 1.793, 21.868], [6.247, 8.756, 19.63], [7.547, 2.062, 17.683], [6.115, 5.296, 21.672], [8.839, 5.296, 21.862], [-0.38, 3.534, 19.986], [6.106, 1.813, 16.228], [4.94, 7.156, 20.047], [6.568, 1.82, 19.65], [7.37, 1.795, 23.258], [3.59, 8.792, 21.866], [6.116, 8.79, 21.675], [6.08, 3.547, 23.628], [0.829, 7.044, 23.625], [3.969, 0.038, 18.144], [0.866, 5.292, 21.669], [8.798, 3.682, 18.066], [7.294, 4.963, 17.644], [3.59, 5.293, 21.865], [-0.546, 0.049, 22.158], [4.824, -0.047, 20.027], [5.206, 1.739, 18.189], [4.996, 3.411, 20.068], [3.729, 7.147, 17.935], [0.925, 1.942, 19.544], [8.521, 7.043, 23.678], [1.446, 2.803, 15.958], [-0.543, 7.044, 22.153], [4.708, 7.042, 22.158], [2.121, 5.292, 23.254], [2.12, 1.794, 23.257], [3.27, 7.042, 23.682], [6.281, 5.398, 19.443], [2.121, 8.792, 23.256], [6.113, 1.793, 21.676], [6.077, 0.044, 23.628], [5.083, 5.032, 15.25], [8.893, 2.376, 12.764], [8.648, 6.864, 17.103], [6.106, 6.563, 13.869], [5.15, 8.839, 17.871], [-0.202, 1.961, 17.871], [6.574, 2.918, 12.316], [5.252, 8.89, 15.149], [3.284, 2.21, 14.656], [-0.252, 0.663, 15.554], [1.226, 5.153, 15.506], [3.445, 4.81, 14.395], [8.621, 0.182, 13.646], [7.405, -0.05, 19.489], [7.348, 7.16, 19.169], [1.301, 8.893, 15.811], [8.83, 0.006, 17.548]]}, "run_times": ["melt and quench of 2 cells with the learned potential PET-MAD, 64 runs (160 atoms): 2,060 to 5,392 s each on 4 vCPUs (AMD EPYC, Intel Xeon).", "r²SCAN relaxation, 127 runs (160 atoms): 83 to 706 s each on 16 vCPUs (AMD EPYC, Intel Xeon).", "HSE06 single point, 4 runs (160 atoms): 406 to 810 s each on 16 vCPUs (AMD EPYC, Intel Xeon)."]}